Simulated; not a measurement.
{"formula": "CuInGeS4", "space_group": "I-4", "property": "Raman spectrum", "method": {"name": "harmonic modes at Γ, from force constants, Born charges and Raman tensors by perturbation theory in r²SCAN, with Placzek's formula for a powder's areas at 532 nm and 300 K, off resonance", "program": "The DFT code, with our own scripts for the modes, their symmetries and their areas", "known_error": "In our tests on 40 insulators, half of 110 measured Raman lines were met within 1.4%, and nine in ten within 7%; the line of largest area was the one that is measured strongest in 8 of 10 crystals (whose spectra we took from memory), and no efficiency was set against a measured one."}, "notes": ["Strongest means of largest area. Widths aren't calculated, and a narrow line may stand taller.", "Only a few kinds of bond are examined in naming a mode's motion, so it may also stretch others.", "Copper's filled 3d levels lie too high in r²SCAN, which often makes the gap far too narrow, so the electrons' response may be several times too large.", "Stability away from Γ wasn't calculated.", "The remaining notes are on the crystal's structure and ground state.", "r²SCAN puts Cu's and Ag's filled d levels too high, so such a compound's gap is typically 0.6 to 1.1 eV too narrow, and can close."], "caution": "Some of these results are doubtful; see the notes after them.", "values": {"lines_allowed_by_symmetry": 13, "strongest_line_cm-1": 295, "strongest_line_percent_of_area": 47, "strongest_line_efficiency_1e-9_per_cm_per_sr": 5400, "total_efficiency_1e-9_per_cm_per_sr": 12000, "lines": [{"frequency_cm-1": 84, "symmetry": "E", "area_percent_of_strongest": 12, "kinetic_energy_and_motion": "Cu 44%, S 36%, In 16%"}, {"frequency_cm-1": 90, "symmetry": "B", "area_percent_of_strongest": "<1", "kinetic_energy_and_motion": "Cu 48%, In 41%"}, {"frequency_cm-1": 112, "symmetry": "E", "area_percent_of_strongest": 1, "kinetic_energy_and_motion": "In 34%, Ge 30%, Cu 19%"}, {"frequency_cm-1": 176, "symmetry": "B", "area_percent_of_strongest": 5, "kinetic_energy_and_motion": "Ge 54%, S 22%"}, {"frequency_cm-1": 201, "symmetry": "B", "area_percent_of_strongest": 14, "kinetic_energy_and_motion": "S 68%, Cu 24%; stretches Cu–S"}, {"frequency_cm-1": 211, "symmetry": "A", "area_percent_of_strongest": 10, "kinetic_energy_and_motion": "S 100%"}, {"frequency_cm-1": 217, "symmetry": "E", "area_percent_of_strongest": 31, "kinetic_energy_and_motion": "S 66%, Cu 19%; stretches Cu–S"}, {"frequency_cm-1": 295, "symmetry": "A", "area_percent_of_strongest": 100, "kinetic_energy_and_motion": "S 100%"}, {"frequency_cm-1": 304, "symmetry": "E", "area_percent_of_strongest": 2, "kinetic_energy_and_motion": "S 77%, In 16%"}, {"frequency_cm-1": 336, "symmetry": "B", "area_percent_of_strongest": 15, "kinetic_energy_and_motion": "S 91%"}, {"frequency_cm-1": 355, "symmetry": "A", "area_percent_of_strongest": 21, "kinetic_energy_and_motion": "S 100%; stretches Ge–S"}, {"frequency_cm-1": 357, "symmetry": "B", "area_percent_of_strongest": "<1", "kinetic_energy_and_motion": "S 75%, Ge 25%; stretches Ge–S"}, {"frequency_cm-1": 382, "symmetry": "E", "area_percent_of_strongest": 2, "kinetic_energy_and_motion": "S 70%, Ge 30%; stretches Ge–S"}], "optical_modes_by_where_symmetry_allows_them": {"Raman": "3A", "Raman and infrared": "5B + 5E"}, "mean_electronic_permittivity": 6.66}, "structure": {"cell": {"a": 5.573, "c": 10.092}, "sites": [["Cu", "2a", 0, 0, 0], ["In", "2b", 0, 0, 0.5], ["Ge", "2c", 0, 0.5, 0.25], ["S", "8g", 0.2264, 0.2444, 0.1342]], "relaxed_in": "r²SCAN", "starting_structure": "a calculated one from the Materials Project"}, "ground_state": {"method": "r²SCAN", "program": "dft", "energy_above_hull_meV_per_atom": 0, "magnetic_order": "none"}, "notes_on_the_results": {"notes": ["In the vibration at 295 cm⁻¹, with the largest move of an atom taken as 0.1 Å, the first-order changes of length include +0.02 Å for Ge–S (2.23 Å long), −0.08 Å for Cu–S (2.30 Å long) and +0.08 Å for In–S (2.49 Å long).", "With a least direct gap of only 1.56 eV in r²SCAN, the Raman strengths are rough, and in our test a gap of 1.2 eV gave ZnO the wrong strongest line. They grow fast as a gap narrows, so any error in the gap shows in them, and a laser of 2.33 eV that is near the real gap, or above it, gives other strengths, by resonance.", "Polar modes are given at their transverse frequencies, with only the Raman area that is scattered within about 15 cm⁻¹ of those. Their longitudinal and oblique waves scatter at other frequencies, up to 397 cm⁻¹, and are left out of the lines, the total and the shares."]}, "run_times": {"this_property": ["r²SCAN DFPT Γ-point phonons, permittivity and Born charges with their ground state (7 atoms, 5×5×5 k-mesh, further k-points of its own for the field's response): 27 s on 16 vCPUs (AMD EPYC).", "r²SCAN DFPT Raman tensors and χ⁽²⁾ with their ground state (7 atoms, 4×4×4 k-mesh, 7×7×7 k-mesh for the density and further k-points of its own for the field's response): 1.8 min on 16 vCPUs (AMD EPYC).", "Together these used 36 vCPU-minutes."]}}